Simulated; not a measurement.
{"formula": "CaYCuS3", "space_group": "Cmcm", "property": "electronic permittivity and Born charges", "method": {"name": "HSE06 perturbation theory, with the ions held, on the structure from r²SCAN", "program": "dft", "known_error": "In our tests of HSE06 on 19 crystals without moments, the electronic permittivity was typically 2% from the measured one, and at worst 35% too low."}, "notes": ["Those differ slightly, which adds to the error of any difference between the runs, and can by itself fail a check.", "The indices and the reflectance, at normal incidence, hold well below the gap and above the vibrations, and the polarisability is by Clausius and Mossotti's relation. A single permittivity is a mean over directions, and the single index and the reflectance follow from the mean electronic permittivity. The principal indices are listed lowest first, and the birefringence is their spread.", "Tensors have x along a and y in the plane of a and b, and a Born tensor is that of the atom at its site's listed position, with a row for each direction of the field. An element's sites are numbered in the structure's order.", "The structure's stability wasn't tested in HSE06.", "The remaining notes are on the crystal's structure and ground state.", "r²SCAN puts Cu's and Ag's filled d levels too high, so such a compound's gap is typically 0.6 to 1.1 eV too narrow, and can close."], "caution": "Some of these results are doubtful; see the notes after them.", "values": {"electronic_permittivity": 5.81, "refractive_index": 2.41, "principal_refractive_indices": [2.322, 2.448, 2.459], "birefringence": 0.137, "reflectance_below_the_gap": 0.171, "electronic_polarisability_Å3_per_formula_unit": 18.2, "electronic_permittivity_tensor": [[6.05, 0, 0], [0, 5.39, 0], [0, 0, 5.99]], "born_charges_e": [{"site": "Ca", "mean": 2.79, "tensor": [[2.72, 0, 0], [0, 3.26, 0], [0, 0, 2.38]]}, {"site": "Y", "mean": 3.69, "tensor": [[4.24, 0, 0], [0, 2.45, 0.27], [0, 0.46, 4.36]]}, {"site": "Cu", "mean": 0.35, "tensor": [[0.44, 0, 0], [0, 0.43, 0], [0, 0, 0.19]]}, {"site": "S1", "mean": -2.27, "tensor": [[-2.09, 0, 0], [0, -1.99, 0], [0, 0, -2.74]]}, {"site": "S2", "mean": -2.28, "tensor": [[-2.66, 0, 0], [0, -2.08, 0.34], [0, 0.5, -2.1]]}]}, "structure": {"cell": {"a": 3.844, "b": 12.569, "c": 10.254}, "sites": [["Ca", "4c", 0, 0.246, 0.25], ["Y", "4a", 0, 0, 0], ["Cu", "4c", 0, 0.5231, 0.25], ["S", "4c", 0, 0.9144, 0.25], ["S", "8f", 0, 0.3599, 0.5764]], "relaxed_in": "r²SCAN", "starting_structure": "a calculated one, made by putting other elements into a structure from the Materials Project or the Crystallography Open Database and relaxing it with the learned potential PET-OMat"}, "ground_state": {"method": "r²SCAN", "program": "dft", "energy_above_hull_meV_per_atom": 0, "magnetic_order": "none"}, "notes_on_the_results": {"notes": ["The field's k-mesh was a little too coarse. So HSE06's response is corrected by two thirds of the change that r²SCAN shows from that mesh to a converged one, since HSE06's electronic permittivity changed by about that share in our tests. Uncorrected, the mean electronic permittivity is 5.69."]}, "run_times": {"this_property": ["HSE06 single point (12 atoms, 24 k-points): 13 s on 16 vCPUs (AMD EPYC).", "HSE06 DFPT permittivity and Born charges with their ground state (12 atoms, 24 k-points): 16 min on 16 vCPUs (AMD EPYC).", "r²SCAN DFPT permittivity and Born charges with their ground state (12 atoms, 24 k-points): 2.0 min on 4 vCPUs (AMD EPYC).", "r²SCAN DFPT permittivity and Born charges with their ground state (12 atoms, 80 k-points, further k-points of its own for the field's response): 24 s on 16 vCPUs (AMD EPYC).", "Together these used 4.6 vCPU-hours."]}}